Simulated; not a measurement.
{"formula": "CuNi2Ti3(PO4)6", "space_group": "P1", "property": "band gap", "method": {"name": "HSE06, without phonons or spin–orbit coupling", "program": "dft", "known_error": "In our tests on 44 magnetic insulators of 3d metals, HSE06 missed the measured gap, mostly an edge of absorption, by 0.7 eV on average, and was usually too wide."}, "notes": ["Whether the gap is direct is judged in the zone of the magnetic cell, which is twice as large as the crystal's primitive cell and folds its bands.", "Excitations within a partly filled d shell can absorb light far below this gap.", "The remaining notes are on the crystal's structure and ground state.", "r²SCAN binds monovalent Cu in oxides too weakly against divalent Cu and the metal, by about 0.1 eV for each Cu atom in our test against measurement. So it makes Cu₂O unstable against CuO and Cu, though the real one is stable.", "r²SCAN+U can choose the wrong magnetic order, or give one to a crystal that really has none."], "caution": "The crystal's structure or ground state is in some doubt; see the notes after the results.", "values": {"band_gap_eV": 3.42, "gap_type": "indirect", "least_direct_gap_eV": 3.46, "sizes_of_the_largest_moments_within_atomic_spheres_μB": {"Ni": 1.77, "Cu": 0.82}}, "structure": {"cell": {"a": 8.345, "b": 8.369, "c": 8.442, "alpha": 61.26, "beta": 60.98, "gamma": 61.72}, "sites": [["Cu", "1a", 0, 0, 0], ["Ni", "1a", 0.3601, 0.3623, 0.3518], ["Ni", "1a", 0.8621, 0.866, 0.8516], ["Ti", "1a", 0.2132, 0.2174, 0.2036], ["Ti", "1a", 0.5059, 0.5058, 0.494], ["Ti", "1a", 0.7164, 0.7197, 0.708], ["P", "1a", 0.1075, 0.8101, 0.396], ["P", "1a", 0.3138, 0.6095, 0.8956], ["P", "1a", 0.3994, 0.1083, 0.806], ["P", "1a", 0.6102, 0.9114, 0.3053], ["P", "1a", 0.8097, 0.4067, 0.0946], ["P", "1a", 0.9053, 0.317, 0.5968], ["O", "1a", 0.0463, 0.831, 0.2475], ["O", "1a", 0.1057, 0.3051, 0.4372], ["O", "1a", 0.1213, 0.7611, 0.8929], ["O", "1a", 0.1769, 0.9772, 0.3423], ["O", "1a", 0.2414, 0.0451, 0.843], ["O", "1a", 0.2679, 0.6124, 0.4278], ["O", "1a", 0.3011, 0.4502, 0.0936], ["O", "1a", 0.3555, 0.1783, 0.9667], ["O", "1a", 0.3851, 0.5241, 0.7386], ["O", "1a", 0.4267, 0.2683, 0.607], ["O", "1a", 0.4496, 0.1081, 0.2904], ["O", "1a", 0.4748, 0.6806, 0.8527], ["O", "1a", 0.5303, 0.7532, 0.3608], ["O", "1a", 0.5993, 0.9503, 0.7962], ["O", "1a", 0.6115, 0.4322, 0.2595], ["O", "1a", 0.6717, 0.8671, 0.4704], ["O", "1a", 0.7531, 0.3794, 0.5082], ["O", "1a", 0.7712, 0.9137, 0.1125], ["O", "1a", 0.8026, 0.6083, 0.9384], ["O", "1a", 0.8353, 0.2588, 0.0284], ["O", "1a", 0.8569, 0.4828, 0.6622], ["O", "1a", 0.9028, 0.1252, 0.7505], ["O", "1a", 0.9469, 0.8074, 0.595], ["O", "1a", 0.9767, 0.3547, 0.1621]], "relaxed_in": "r²SCAN+U (U = 2.4 eV on Ni and 1.4 eV on Ti)", "starting_structure": "a calculated one from the Materials Project"}, "ground_state": {"method": "r²SCAN+U", "program": "dft", "energy_above_hull_meV_per_atom": 37, "band_gap_eV": 1.01, "magnetic_order": "antiferromagnetic"}, "notes_on_the_results": {"notes": ["The remaining notes are on the crystal's structure and ground state.", "The crystal's relaxation began in space group R3 with 36 atoms in the primitive cell, and didn't keep that symmetry."]}, "run_times": {"this_property": ["HSE06 single point with band energies (72 atoms, 6 k-points, bands at 8 k-points, spin-polarised): 3.8 min on 32 vCPUs (AMD EPYC)."]}}